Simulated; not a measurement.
{"formula": "HfNi9Sn2", "space_group": "P4/mmm", "property": "plasma frequency and Fermi velocity", "method": {"name": "r²SCAN", "program": "The DFT code and BoltzTraP2 26.3.1", "known_error": "In our tests on 28 metals, its plasma frequencies missed the measured ones by 13% in the median and were mostly too high, most of all in the magnets Fe and FeSn, at 1.7 and 2.6 times the measured."}, "notes": ["BoltzTraP2 interpolated the bands from 355 irreducible k-points. The sums over the Fermi surface are at 300 K, without spin–orbit coupling. The plasma frequency is Drude's, unscreened. All electrons are taken to have one mean free path λ, which isn't calculated. Correlations that make electrons heavier are left out."], "structure": {"cell": {"a": 3.698, "c": 11.017}, "sites": [["Hf", "1a", 0, 0, 0], ["Ni", "1c", 0.5, 0.5, 0], ["Ni", "2e", 0, 0.5, 0.5], ["Ni", "2h", 0.5, 0.5, 0.3347], ["Ni", "4i", 0, 0.5, 0.1664], ["Sn", "2g", 0, 0, 0.3331]], "relaxed_in": "r²SCAN", "starting_structure": "a calculated one from the Alexandria database"}, "values": {"plasma_frequency_eV": 2.26, "rms_fermi_velocity_1e5_m_per_s": 2.75, "resistivity_times_mean_free_path_1e-16_ohm_m2": 30.8, "lowest_plasma_frequency_eV": 2.12, "highest_plasma_frequency_eV": 2.33, "resistivity_times_mean_free_path_along_best_axis_1e-16_ohm_m2": 28.6, "resistivity_times_mean_free_path_along_worst_axis_1e-16_ohm_m2": 36.3}, "ground_state": {"method": "r²SCAN", "program": "dft", "energy_above_hull_meV_per_atom": 5, "magnetic_order": "none"}, "notes_on_the_results": {"notes": ["The plasma frequency is 2.33 eV in the ab plane and 2.12 along c, with a root mean square of 2.26. On their own k-mesh, these sums have 0.33 states per eV and atom at the Fermi level.", "The resistivity times λ is 28.6 × 10⁻¹⁶ Ω m² in the ab plane and 36.3 along c, with a harmonic mean of 30.8."]}, "run_times": {"this_property": ["r²SCAN single point with band energies (12 atoms, 288 k-points, bands at 60 k-points): 20 s on 4 vCPUs (AMD EPYC).", "r²SCAN single point with band energies, 4 runs (12 atoms, 288 k-points): from 12 s (bands at 140 k-points) to 24 s (bands at 320 k-points) on 16 vCPUs (AMD EPYC), summing to 76 s.", "BoltzTraP2, band interpolation and Boltzmann transport, 3 runs (12 atoms, 11 bands): from 5 s (60 irreducible k-points) to 5 s (355 irreducible k-points) on 4 vCPUs (AMD EPYC), summing to 15 s.", "Together these used 23 vCPU-minutes."]}}